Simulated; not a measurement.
{"formula": "C10H6Br2Cl4CuN2", "space_group": "C2/c", "property": "refractive index and optical absorption", "method": {"name": "r²SCAN+rVV10 by independent particles, moved to HSE06's gap, without excitons, local fields, phonons or spin–orbit coupling", "program": "dft", "known_error": "We have no test on magnets, and in our tests on 54 other crystals with direct gaps over 1.2 eV, it missed the refractive index measured below the gap by 3% on average."}, "notes": ["The onsets share the error of HSE06's gap. In our tests on 44 magnetic insulators of 3d metals, HSE06 missed the measured gap, mostly an edge of absorption, by 0.7 eV on average, and was usually too wide.", "The remaining notes are on the crystal's structure and ground state.", "r²SCAN binds monovalent Cu in halides too weakly against divalent Cu and the metal, by 0.3 to 0.5 eV for each Cu atom in our tests against measurement. So it makes the real CuCl, CuBr and CuI unstable, and halides with less Cu too stable.", "Without a U, the gap in r²SCAN+rVV10 of a compound with moments on an open d shell can be several times too narrow.", "r²SCAN+rVV10 can choose the wrong magnetic order, or give one to a crystal that really has none."], "caution": "Some of these results are doubtful; see the notes after them.", "structure": {"cell": {"a": 7.952, "b": 12.697, "c": 14.534, "beta": 91.54}, "sites": [["Cu", "4e", 0, 0.2034, 0.25], ["C", "8f", 0.0022, 0.2555, 0.9257], ["C", "8f", 0.059, 0.3156, 0.0786], ["C", "8f", 0.0682, 0.3317, 0.9845], ["C", "8f", 0.0728, 0.1677, 0.5361], ["C", "8f", 0.0814, 0.1581, 0.4416], ["N", "8f", 0.0142, 0.2313, 0.3849], ["H", "8f", 0.0098, 0.2652, 0.852], ["H", "8f", 0.1279, 0.4015, 0.9579], ["H", "8f", 0.1422, 0.0922, 0.4089], ["Br", "8f", 0.1588, 0.0598, 0.6134], ["Cl", "8f", 0.1424, 0.4075, 0.1536], ["Cl", "8f", 0.2374, 0.359, 0.7563]], "relaxed_in": "r²SCAN+rVV10", "starting_structure": "a measured one from the Crystallography Open Database"}, "values": {"refractive_index_at_long_wavelengths": 1.81, "electronic_permittivity": 3.27, "refractive_index_at_589_nm": 1.86, "refractive_index_at_589_nm_by_polarisation": {"at 14° from a": 1.74, "along b": 1.89, "at 16° from c": 1.93}, "birefringence_at_long_wavelengths": 0.185, "birefringence_at_589_nm": 0.188, "abbe_number": 21, "onset_of_direct_absorption_at_1_per_μm_eV": 3.03, "onset_above_band_gap_eV": 0.01, "onset_of_direct_absorption_at_10_per_μm_eV": 4.23, "direct_absorption_at_589_nm_per_μm": 0, "efficiency_of_an_ideal_solar_cell_0.5_μm_thick_by_direct_absorption_percent": 3.2}, "ground_state": {"method": "r²SCAN+rVV10", "program": "dft", "energy_above_hull_meV_per_atom": 255, "magnetic_order": "antiferromagnetic"}, "notes_on_the_results": {"notes": ["Every transition is moved up by 1.62 eV, which makes the least direct gap 3.03 eV, as in HSE06. That is also its band gap, to within 0.02 eV.", "The transition across r²SCAN+rVV10's least direct gap is weak: its Kane energy 2|p|²/m is 0.03 eV, as a mean over polarisations. Several states lie at each end, and the Kane energy is summed over those at one end. The first transition at that point whose mean Kane energy is 1 eV or more lies 2.43 eV higher.", "Some polarisation reaches 1 per μm at 3.03 eV, and each has done so by 3.26 eV. But they don't all reach it at once until 3.55 eV.", "Up to 10 eV, the mean ε₂, smoothed by 0.1 eV, has 5 peaks, of which the lowest in energy and the most prominent are 0.35 at 3.7 eV, 4.9 at 6.2 eV, 2.5 at 7.3 eV and 2.0 at 8.4 eV.", "Sunlight (AM1.5G) offers 1.8 mA/cm² above the band gap of 3.02 eV, of which a film 500 nm thick on a mirror, with no reflection at its front, absorbs 1.3. With only the radiative loss of a perfect absorber with that gap, a film's efficiency would be 3.2%. That is as uncertain as the absorption near the edge.", "The shift exceeds the gap that it corrects, so the strength of the absorption near the edge is uncertain. Where that absorption is strong, the index is uncertain too, even at long wavelengths. In a magnet one shift for all transitions is crude, and those within an ion's own shell, which colour many such crystals, are missing. Local fields, which are strong in a molecule or a molecular ion, would lower the index most along its bonds, and can halve the birefringence.", "The remaining notes are on the crystal's structure and ground state.", "The spins lie 7.5 Å or more apart and hardly couple, so they would be paramagnetic at all but the lowest temperatures."]}, "run_times": {"this_property": ["HSE06 single point with band energies (100 atoms, 4 k-points, bands at 3 k-points, spin-polarised): 67 s on 32 vCPUs (AMD EPYC).", "r²SCAN+rVV10 single point with independent-particle optics (100 atoms, 40 k-points, 540 bands, k·p interpolation between the k-points, spin-polarised): 16 min on 16 vCPUs (Intel Xeon).", "r²SCAN+rVV10 single point with independent-particle optics (100 atoms, 40 k-points, 1 k-point for the optics, 127 empty bands, spin-polarised): 6.6 min on 16 vCPUs (Intel Xeon).", "Together these used 6.6 vCPU-hours."]}}